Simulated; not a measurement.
{"what": "The least recoil energy that knocks Ti off a surface, as in sputtering and in the ion step of plasma atomic layer etching", "surface": "bare anatase TiO₂(101)", "kick": "It's given to the Ti atom, along the outward normal.", "series": "Other records change the material, its ending, the modifier, its coverage, the kicked atoms or the angle.", "method": "Born–Oppenheimer molecular dynamics in plane-wave PAW DFT, with r²SCAN in VASP, a cutoff of 400 eV and no dipole correction. It has Γ alone, Gaussian smearing of 0.08 eV, whose free energy it follows, and the PAW files O and Ti_pv.", "search": "The kicked atoms are given one common velocity, and the rest start still, at 0 K. Velocity Verlet moves them on VASP's forces, with no thermostat and a time step that keeps each move under about 0.1 Å. As bonds stretch, the electrons are solved again from spin-polarised starts, and a lower state is taken. A trial near the threshold then goes back to about where that state became the lower. The energy that it still gains is added to the outward motion of the kicked atoms and their ligands. A trial ends once the leading atom has turned back, or has come clear, with whatever it carries, by 2.5 Å more than the covalent radii's sum and at least 4 Å, or by 0.8 Å less once it's over the whole slab and pulled by under 0.2 eV/Å. One that does neither in 1.6 ps or 700 steps, or that nears the slab's next image, counts as not leaving. One that is clear counts as leaving if it has energy to spare. That is its kinetic energy along the normal, less the binding that remains and the numerical drift of the total energy, of which a hot molecule, or one with atoms that weren't kicked, is charged only its rise's share. The binding comes from the slab and the fragment calculated apart, each neutral and as it stands. Kicks are tried until one that takes it off and one that doesn't lie within 6%. That assumes that a stronger kick never does less, which can fail where the atom runs into others or can take them with it. Where that seemed likely, a weaker kick was tried too.", "limits": "This is one site and one direction, and counts only the first flight. What leaves is taken to be neutral, and the electrons stay in their lowest state that was found. Their total spin is free to change, which a real flight may be too quick for, and would then cost more. There are no vibrations, which would spread the threshold, and no spin–orbit coupling, which would lower it for a heavy open-shell atom. It isn't the ion energy at which sputtering begins, since an ion passes on only part of its energy, and that has to be turned outwards.", "check_against_measurements": "Three thresholds in r²SCAN were checked against electron-beam damage. A threshold's largest part is the energy to free an atom, which was checked by 24 elements' cohesive energies, without zero-point or spin–orbit terms. In r²SCAN those are a mean of 0.36 eV (6%) off, and the differences between elements 0.51 eV (25%), of which 94% have the right sign. The three thresholds meet the marks that were set beforehand, and those differences miss theirs, of 20%. Neither check has a surface of this sort, so it's unchecked.", "slab": "Ti₄₈O₉₆, over 116 Å². The slab was cut from the bulk crystal, with 4 corrugated layers, of which the lowest is held. Its back is bare and relaxed. Its lattice is r²SCAN+rVV10's, from our DFT code. Its free atoms were relaxed in r²SCAN in VASP, to a largest force of 0.03 eV/Å.", "threshold_in_r²SCAN": {"eV": 22.8, "between_eV": [22.48, 23.18], "found": "where the spare energy vanishes, by interpolation", "the_Ti_leaves_just_above_it_as": "TiO"}, "the_kicked_atoms": {"about": "In r²SCAN, before the kick. Bonds are judged by distance, up to 1.25 times the covalent radii's sum, but none is counted between a compound's cations, and only one for an H on a non-metal. Bader's charges scatter by about 0.1 e between like atoms.", "kicked_mass_Da": 47.9, "depth_of_the_Ti_under_the_highest_atom_Å": 0.87, "bonds_to_the_rest_Å": {"Ti–O": [1.79, 1.83, 1.97, 1.97, 2.04]}, "in_the_way": "Going straight, a kicked Ti would pass 1.61 Å from O 138. They're 1.83 Å apart at rest, and their covalent radii sum to 2.26. That atom is carried off too.", "Bader_charges_e": {"the_kicked_Ti": 2.22, "mean_of_the_atoms_that_hold_it": {"O": -1.13}}, "the_slab's_gap_on_these_k_points_eV": 2.86}, "frozen_removal_energy": {"about": "The energy to take the kicked atoms far away with every atom frozen, theirs and the slab's, as single points on the r²SCAN structure. The slab and the free atoms are each neutral, and each the lowest that a few starting spins led to. The other methods start from r²SCAN's electronic states, and only rVV10 has long-range dispersion. Nothing relaxes, so it's more than a desorption energy.", "eV": {"r²SCAN": 21.23, "r²SCAN+rVV10": 21.47, "PBEsol": 21.92, "RPBE": 19.85, "HSE06": 21.1}, "the_methods": "agree that it costs energy", "spread_eV": 2.07, "spread_%_of_r²SCAN's": 9.8, "moments_in_r²SCAN_μB": {"free Ti": 4, "the slab that is left": 4.0}, "note": "That is r²SCAN's lowest state of the free atom, but the real one's has 2 unpaired electrons, by ASE's table."}, "trials_in_r²SCAN": [{"kick_eV": 20.21, "outcome": "the Ti turned back", "after_fs": 415, "steps_calculated": 212, "highest_rise_Å": 3.36, "gained_by_changes_of_spin_state_eV": 0.03, "drift_of_the_total_energy_%_of_the_kick": 4.1}, {"kick_eV": 21.8, "outcome": "the Ti turned back", "after_fs": 104, "steps_calculated": 73, "highest_rise_Å": 3.39, "gained_by_changes_of_spin_state_eV": 0.01, "drift_of_the_total_energy_%_of_the_kick": 0.8}, {"kick_eV": 22.48, "outcome": "TiO comes clear, but would fall back", "after_fs": 169, "steps_calculated": 108, "highest_rise_Å": 5.45, "kinetic_energy_along_the_normal_eV": 0.78, "binding_that_remains_eV": 1.55, "spare_eV": -0.81, "gained_by_changes_of_spin_state_eV": 0.02, "drift_of_the_total_energy_%_of_the_kick": 0.3}, {"kick_eV": 23.18, "outcome": "TiO leaves", "after_fs": 130, "steps_calculated": 91, "highest_rise_Å": 5.16, "kinetic_energy_along_the_normal_eV": 2.39, "binding_that_remains_eV": 1.38, "spare_eV": 0.92, "gained_by_changes_of_spin_state_eV": 0.04, "drift_of_the_total_energy_%_of_the_kick": 0.6}, {"kick_eV": 24.64, "outcome": "TiO leaves", "after_fs": 88, "steps_calculated": 65, "highest_rise_Å": 4.94, "kinetic_energy_along_the_normal_eV": 5.26, "binding_that_remains_eV": 1.17, "spare_eV": 3.99, "gained_by_changes_of_spin_state_eV": 0.03, "drift_of_the_total_energy_%_of_the_kick": 0.5}, {"kick_eV": 30.03, "outcome": "TiO leaves", "after_fs": 63, "steps_calculated": 56, "highest_rise_Å": 4.87, "kinetic_energy_along_the_normal_eV": 11.38, "binding_that_remains_eV": 0.91, "spare_eV": 10.32, "gained_by_changes_of_spin_state_eV": 0.23, "drift_of_the_total_energy_%_of_the_kick": 0.5}], "the_slowest_flight_that_left": {"about": "In r²SCAN, after the kick of 23.18 eV. The rise, the kinetic energy and the pull are along the normal, for the centre of mass of the kicked atoms with any ligands that hung on them, less any that have broken away. Their moment is that within the PAW spheres, which hold only part of it.", "columns": ["fs", "rise_Å", "kinetic_energy_eV", "the_cell's_potential_energy_eV", "pull_back_eV_per_Å", "moment_μB"], "rows": [[5.67, 0.54, 21.1, 2.0, 5.71, 0.0], [11.71, 1.07, 17.85, 4.59, 6.59, 0.0], [17.21, 1.52, 14.59, 6.92, 8.06, 0.0], [24.78, 2.05, 9.9, 9.53, 9.44, 0.0], [33.75, 2.55, 5.83, 11.5, 5.88, 0.46], [43.7, 3.01, 5.46, 13.86, 1.23, 0.69], [55.76, 3.51, 2.89, 16.16, 6.29, 1.3], [75.28, 4.02, 1.46, 14.45, -0.13, 0.98], [96.73, 4.5, 1.23, 14.8, -0.43, 1.19], [124.81, 5.02, 1.3, 16.64, -5.0, 1.45]], "hardest_pull_eV_per_Å": 9.52, "at_a_rise_of_Å": 2.14, "as_TiO_comes_clear": {"angle_from_the_normal_deg": 9, "kinetic_energy_of_its_sideways_motion_eV": 0.07, "kinetic_energy_of_its_rotation_and_vibration_eV": 1.59, "kinetic_energy_of_the_slab_eV": 3.14, "largest_move_of_an_atom_of_the_slab_Å": 1.29}}, "least_energy_of_a_particle_that_could_give_the_kick": {"about": "By the kinematics of one elastic head-on collision, from the r²SCAN threshold. They hold only for one direct hit from behind the atom, as by an electron that has crossed a thin foil, and aren't thresholds for a plasma's ions.", "an_ion_eV": {"He": 80.1, "Ne": 27.3, "Ar": 23.0, "Kr": 24.6, "Xe": 29.1}, "an_electron_keV": 366.0}, "tests_of_the_method": {"The frozen removal energy in r²SCAN on a shifted 2×2 mesh": {"eV": 21.22, "difference_eV": -0.02, "difference_%": -0.1}}, "structure": {"about": "In Å, with atoms counted from 0.", "cell": [[11.325, 0.0, 0.0], [0.0, 10.247, 0.0], [0.0, 0.0, 26.8]], "symbols": ["O", "O", "O", "O", "O", "O", "Ti", "Ti", "Ti", "Ti", "Ti", "Ti", "O", "O", "O", "O", "O", "O", "O", "O", "O", "O", "O", "O", "Ti", "Ti", "Ti", "Ti", "Ti", "Ti", "O", "O", "O", "O", "O", "O", "O", "O", "O", "O", "O", "O", "Ti", "Ti", "Ti", "Ti", "Ti", "Ti", "O", "O", "O", "O", "O", "O", "O", "O", "O", "O", "O", "O", "Ti", "Ti", "Ti", "Ti", "Ti", "Ti", "O", "O", "O", "O", "O", "O", "O", "O", "O", "O", "O", "O", "Ti", "Ti", "Ti", "Ti", "Ti", "Ti", "O", "O", "O", "O", "O", "O", "O", "O", "O", "O", "O", "O", "Ti", "Ti", "Ti", "Ti", "Ti", "Ti", "O", "O", "O", "O", "O", "O", "O", "O", "O", "O", "O", "O", "Ti", "Ti", "Ti", "Ti", "Ti", "Ti", "O", "O", "O", "O", "O", "O", "O", "O", "O", "O", "O", "O", "Ti", "Ti", "Ti", "Ti", "Ti", "Ti", "O", "O", "O", "O", "O", "O"], "positions": [[11.323, 1.525, 2.0], [3.773, 1.525, 2.0], [1.886, 6.649, 2.0], [7.548, 1.525, 2.0], [5.661, 6.649, 2.0], [9.436, 6.649, 2.0], [11.324, 3.12, 2.878], [3.774, 3.12, 2.878], [1.886, 8.243, 2.878], [7.549, 3.12, 2.878], [5.661, 8.243, 2.878], [9.436, 8.243, 2.878], [1.886, 3.627, 2.66], [5.661, 3.627, 2.66], [3.773, 8.751, 2.66], [9.436, 3.627, 2.66], [7.548, 8.751, 2.66], [11.323, 8.751, 2.66], [11.324, 5.083, 3.402], [3.773, 5.083, 3.402], [1.886, 10.207, 3.402], [7.548, 5.083, 3.402], [5.661, 10.207, 3.402], [9.436, 10.207, 3.402], [11.323, 0.345, 3.408], [3.773, 0.345, 3.408], [1.885, 5.469, 3.408], [7.548, 0.345, 3.408], [5.66, 5.469, 3.408], [9.435, 5.469, 3.408], [11.324, 2.171, 4.378], [3.774, 2.171, 4.378], [1.886, 7.295, 4.378], [7.549, 2.171, 4.378], [5.661, 7.295, 4.378], [9.436, 7.295, 4.378], [1.881, 5.029, 5.464], [5.66, 5.03, 5.463], [3.78, 10.153, 5.464], [9.44, 5.029, 5.464], [7.544, 10.153, 5.465], [-0.002, 10.154, 5.463], [-0.001, 1.655, 6.327], [3.775, 1.651, 6.326], [1.885, 6.774, 6.326], [7.548, 1.65, 6.327], [5.661, 6.779, 6.327], [9.437, 6.775, 6.327], [1.887, 2.059, 6.387], [5.661, 2.061, 6.384], [3.772, 7.182, 6.388], [9.435, 2.058, 6.389], [7.55, 7.183, 6.387], [-0.002, 7.184, 6.385], [-0.001, 3.554, 6.966], [3.774, 3.556, 6.968], [1.886, 8.68, 6.966], [7.549, 3.556, 6.966], [5.661, 8.677, 6.968], [9.436, 8.679, 6.968], [1.887, 3.938, 7.027], [5.662, 3.941, 7.025], [3.773, 9.062, 7.027], [9.435, 3.938, 7.027], [7.55, 9.061, 7.028], [-0.001, 9.064, 7.025], [0.0, 0.598, 7.871], [3.778, 0.6, 7.872], [1.879, 5.723, 7.872], [7.543, 0.599, 7.872], [5.663, 5.722, 7.871], [9.441, 5.723, 7.872], [1.883, 3.515, 9.002], [5.662, 3.513, 9.003], [3.776, 8.639, 9.002], [9.438, 3.515, 9.002], [7.544, 8.639, 9.003], [-0.001, 8.637, 9.003], [-0.002, 0.176, 9.843], [3.774, 0.181, 9.844], [1.885, 5.304, 9.844], [7.547, 0.181, 9.845], [5.662, 5.3, 9.843], [9.437, 5.304, 9.844], [1.887, 0.566, 9.902], [5.66, 0.571, 9.899], [3.772, 5.69, 9.898], [9.435, 0.565, 9.9], [7.55, 5.689, 9.902], [-0.002, 5.695, 9.9], [-0.002, 2.053, 10.492], [3.772, 2.056, 10.502], [1.888, 7.178, 10.503], [7.55, 2.055, 10.502], [5.661, 7.177, 10.493], [9.435, 7.179, 10.501], [1.884, 2.464, 10.551], [5.661, 2.463, 10.554], [3.775, 7.586, 10.55], [9.437, 2.463, 10.55], [7.547, 7.587, 10.551], [-0.002, 7.586, 10.554], [1.876, 4.218, 11.405], [5.661, 4.219, 11.407], [3.783, 9.342, 11.405], [9.445, 4.217, 11.405], [7.539, 9.342, 11.406], [-0.002, 9.343, 11.407], [1.875, 1.974, 12.508], [5.662, 1.973, 12.509], [3.785, 7.096, 12.506], [9.445, 1.973, 12.507], [7.537, 7.097, 12.508], [-0.002, 7.097, 12.509], [1.886, 3.804, 13.46], [5.661, 3.802, 13.461], [3.773, 8.928, 13.456], [9.436, 3.804, 13.458], [7.547, 8.928, 13.459], [-0.002, 8.926, 13.461], [-0.002, 4.202, 13.457], [3.773, 4.196, 13.455], [1.886, 9.321, 13.453], [7.549, 4.197, 13.455], [5.661, 9.326, 13.456], [9.435, 9.32, 13.455], [-0.002, 0.513, 14.256], [3.771, 0.522, 14.245], [1.889, 5.645, 14.247], [7.551, 0.521, 14.247], [5.661, 5.637, 14.256], [9.434, 5.645, 14.246], [1.882, 1.028, 14.026], [5.661, 1.026, 14.026], [3.777, 6.153, 14.025], [9.439, 1.028, 14.025], [7.545, 6.152, 14.026], [-0.002, 6.15, 14.026], [1.875, 2.638, 14.893], [5.663, 2.637, 14.894], [3.784, 7.763, 14.89], [9.446, 2.638, 14.891], [7.536, 7.762, 14.893], [-0.001, 7.761, 14.894]], "held_atoms": [0, 1, 2, 3, 4, 5, 6, 7, 8, 9, 10, 11, 12, 13, 14, 15, 16, 17, 18, 19, 20, 21, 22, 23, 24, 25, 26, 27, 28, 29, 30, 31, 32, 33, 34, 35], "kicked_atoms": [132], "direction_of_the_kick": [0, 0, 1], "moves_of_over_0.2_Å_by_the_end_of_the_trial_at_23.18_eV": {"O 93": [0.01, -0.06, 0.4], "O 106": [0.21, 0.01, 0.01], "O 108": [0.02, 0.34, -0.01], "O 109": [-0.19, 0.05, 0.29], "O 110": [0.05, 0.15, 0.2], "O 111": [0.09, 0.07, 0.3], "O 113": [-0.02, 0.1, 0.2], "Ti 114": [0.02, 0.17, -0.35], "Ti 116": [-0.05, 0.04, 0.54], "Ti 119": [0.23, -0.04, 0.41], "O 120": [0.09, -0.08, 0.22], "O 121": [-0.09, -0.04, 0.22], "O 122": [0.02, 0.06, 0.74], "O 123": [0.02, -0.18, 0.13], "O 125": [-0.03, -0.05, -0.26], "O 126": [-0.87, -0.65, 0.7], "O 127": [0.62, -0.27, 0.84], "O 129": [0.06, -0.18, 0.39], "Ti 132": [0.03, -0.22, 5.16], "Ti 133": [0.1, 0.13, 0.43], "Ti 135": [-0.21, 0.18, 0.4], "O 138": [-0.07, -1.0, 5.86], "O 139": [0.13, 0.21, 0.27], "O 140": [-0.03, -0.21, 0.31], "O 141": [-0.06, 0.26, 0.3], "O 143": [0.16, -0.17, 0.3]}}, "run_times": ["r²SCAN relaxation in VASP (144 atoms): 3,205 s on 32 vCPUs (AMD EPYC).", "single point in VASP (r²SCAN), 8 runs (142 to 144 atoms): 202 to 2,261 s each on 32 vCPUs (AMD EPYC, Intel Xeon).", "single points of a free atom or molecule in VASP, in several spin states (r²SCAN), 5 runs (1 to 2 atoms): 184 to 1,972 s each on 16 vCPUs (AMD EPYC, Intel Xeon).", "a leg of a r²SCAN trajectory in VASP, 35 runs (144 atoms): 740 to 7,366 s each on 32 vCPUs (AMD EPYC, Intel Xeon).", "single points in VASP (r²SCAN, r²SCAN+rVV10, PBEsol, RPBE), 2 runs (143 to 144 atoms): 353 to 809 s each on 32 vCPUs (AMD EPYC, Intel Xeon).", "single points of a free atom or molecule in VASP, in several spin states (r²SCAN, r²SCAN+rVV10, PBEsol, RPBE) (1 atoms): 1,097 s on 16 vCPUs (AMD EPYC).", "r²SCAN single point in VASP, with Bader's charges by critic2 (144 atoms): 219 s on 32 vCPUs (Intel Xeon).", "single points in VASP (r²SCAN, HSE06), 2 runs (143 to 144 atoms): 1,520 to 6,235 s each on 32 vCPUs (AMD EPYC).", "single points of a free atom or molecule in VASP, in several spin states (r²SCAN, HSE06) (1 atoms): 912 s on 16 vCPUs (AMD EPYC)."]}